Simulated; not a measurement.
{"formula": "Cs8Au3Br4F", "space_group": "R-3m", "property": "electric field gradients and quadrupole couplings", "method": {"name": "r²SCAN+rVV10", "program": "dft", "known_error": "These runs use's own PAW data, which differ from the ground state's."}, "notes": ["The gradients are for atoms at rest. Vzz is the tensor's principal value of largest size. A coupling is the size of eQVzz/h, for the isotope's tabulated quadrupole moment Q (Stone, IAEA, INDC(NDS)-0833, 2021). A site's number counts its element's sites in the structure's order.", "Spin–orbit coupling is left out, which can move the gradients at and beside Au. In our tests it moved some heavy elements' by next to nothing, and Bi's in Bi₂Se₃ by over half.", "The remaining notes are on the crystal's structure and ground state.", "In our tests on compounds of Rh, Ir, Pd, Pt or Au with oxygen or a halogen, the gap in r²SCAN+rVV10 was typically 30 to 50% narrower than HSE06's, which may itself be too wide."], "caution": "Some of these results are doubtful; see the notes after them.", "values": {"sites": {"Cs1": {"Vzz_1e21_V_per_m2": -0.027, "asymmetry": 0.0, "isotope": "133Cs", "quadrupole_coupling_size_MHz": 0.0023, "highest_NQR_line_MHz": 0.0005}, "Cs2": {"Vzz_1e21_V_per_m2": -0.33, "asymmetry": 0.8, "isotope": "133Cs", "quadrupole_coupling_size_MHz": 0.027, "highest_NQR_line_MHz": 0.005}, "Au": {"Vzz_1e21_V_per_m2": -1.89, "asymmetry": 0.97, "isotope": "197Au", "quadrupole_coupling_size_MHz": 25.0, "highest_NQR_line_MHz": 14.3}, "Br1": {"Vzz_1e21_V_per_m2": 0.34, "asymmetry": 0.0, "isotope": "79Br", "quadrupole_coupling_size_MHz": 2.57, "highest_NQR_line_MHz": 1.28}, "Br2": {"Vzz_1e21_V_per_m2": 1.26, "asymmetry": 0.97, "isotope": "79Br", "quadrupole_coupling_size_MHz": 9.38, "highest_NQR_line_MHz": 5.38}, "F": {"Vzz_1e21_V_per_m2": 0.036, "asymmetry": 0.0}}}, "structure": {"cell": {"a": 9.94, "c": 24.48}, "sites": [["Cs", "6c", 0, 0, 0.2494], ["Cs", "18h", 0.1542, 0.8458, 0.5765], ["Au", "9d", 0.5, 0, 0.5], ["Br", "3a", 0, 0, 0], ["Br", "9e", 0.5, 0, 0], ["F", "3b", 0, 0, 0.5]], "relaxed_in": "r²SCAN+rVV10", "starting_structure": "a calculated one from the Alexandria database"}, "ground_state": {"method": "r²SCAN+rVV10", "program": "dft", "energy_above_hull_meV_per_atom": 97, "magnetic_order": "none"}, "notes_on_the_results": {"notes": ["By Löwdin's projections in the DFT code, Au's d orbitals hold 9.82 electrons, and dxy + dx²−y² − (dxz + dyz)/2 − dz² is −0.01, with z along the axis of Vzz. These counts move charge from anions to cations, so they compare only between sites with like neighbours, and to about 0.03 electron. A positive imbalance makes Vzz more positive, but uneven p orbitals, which aren't counted, often outweigh it.", "The gradient at Au is less sure than the known error says. Those of linear gold(I) were 11 to 38% too small, and those of square-planar gold(III) up to 1.9 mm/s off, most of all where the measured one is near zero.", "Where the asymmetry is near 1, Vzz's sign and axis say little.", "The remaining notes are on the crystal's structure and ground state.", "The crystal's relaxation began in space group C2/m with 16 atoms in the primitive cell, and ended within 0.03 Å of the higher symmetry of space group R-3m."]}, "run_times": {"this_property": ["r²SCAN+rVV10 single point with electric field gradients (16 atoms, 4×4×4 k-mesh): 74 s on 4 vCPUs (Intel Xeon).", "r²SCAN+rVV10 single point (16 atoms, 4×4×4 k-mesh): 39 s on 16 vCPUs (Intel Xeon).", "Together these used 15 vCPU-minutes."]}}